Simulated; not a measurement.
{"formula": "MgCd4O5", "space_group": "I4/mmm", "property": "infrared spectrum", "method": {"name": "r²SCAN, from the harmonic vibrations at Γ and the Born charges", "program": "dft", "known_error": "In our tests of r²SCAN on 200 measured infrared and Raman lines of 41 crystals, half of the frequencies were within 1.6% and nine in ten within 7%, soft ones worst, but no intensity was compared with a measurement."}, "notes": ["By symmetry, the optical modes are 4A1g + 4Eg, seen in Raman spectra alone; and 5A2u + 5Eu, seen in infrared spectra alone.", "Only a few kinds of bond are examined in naming a mode's motion, so it may also stretch others.", "The lines are at their harmonic, transverse frequencies, and a negative one is imaginary. Stability away from Γ wasn't calculated. Intensities are areas, averaged over directions and for a mole of the formula as it's written. A relative one has the largest as 100, and is null where symmetry forbids the line. Brackets give the direction of the field that is absorbed. Only the main shares of the kinetic energy are given.", "The remaining notes are on the crystal's structure and ground state.", "Another structure of this formula, one from Alexandria in space group I4/m, lies 15 meV per atom below the crystal.", "The gap of an oxide of Zn, Cd, In or tetravalent Sn in r²SCAN is often half the real one."], "caution": "Some of these results are doubtful; see the notes after them.", "structure": {"cell": {"a": 3.281, "c": 23.119}, "sites": [["Mg", "2a", 0, 0, 0], ["Cd", "4e", 0, 0, 0.1977], ["Cd", "4e", 0, 0, 0.4029], ["O", "2b", 0, 0, 0.5], ["O", "4e", 0, 0, 0.0924], ["O", "4e", 0, 0, 0.3008]], "relaxed_in": "r²SCAN", "starting_structure": "a calculated one from the Alexandria database"}, "values": {"infrared_active_lines": 10, "strongest_line_cm-1": 311, "its_intensity_km_per_mol": 2248, "total_intensity_km_per_mol": 6321, "highest_polar_longitudinal_frequency_cm-1": 613, "lines": [{"frequency_cm-1": -12, "symmetry": "Eu (⊥ c)", "relative_intensity": 51, "raman_active": false, "kinetic_energy": "O 54%, Mg 45%", "motion": "stretches Mg–O"}, {"frequency_cm-1": 70, "symmetry": "Eg", "relative_intensity": null, "raman_active": true, "kinetic_energy": "Cd 92%"}, {"frequency_cm-1": 71, "symmetry": "Eu (⊥ c)", "relative_intensity": 0, "raman_active": false, "kinetic_energy": "Cd 83%, O 16%"}, {"frequency_cm-1": 96, "symmetry": "Eg", "relative_intensity": null, "raman_active": true, "kinetic_energy": "Cd 93%"}, {"frequency_cm-1": 132, "symmetry": "A2u (∥ c)", "relative_intensity": 1, "raman_active": false, "kinetic_energy": "Cd 89%"}, {"frequency_cm-1": 137, "symmetry": "A1g", "relative_intensity": null, "raman_active": true, "kinetic_energy": "Cd 95%"}, {"frequency_cm-1": 167, "symmetry": "A1g", "relative_intensity": null, "raman_active": true, "kinetic_energy": "Cd 98%"}, {"frequency_cm-1": 171, "symmetry": "Eu (⊥ c)", "relative_intensity": 5, "raman_active": false, "kinetic_energy": "Mg 49%, O 34%, Cd 17%"}, {"frequency_cm-1": 252, "symmetry": "A2u (∥ c)", "relative_intensity": 56, "raman_active": false, "kinetic_energy": "O 75%, Cd 21%", "motion": "stretches Cd–O"}, {"frequency_cm-1": 295, "symmetry": "A2u (∥ c)", "relative_intensity": 24, "raman_active": false, "kinetic_energy": "Mg 64%, O 31%"}, {"frequency_cm-1": 311, "symmetry": "Eu (⊥ c)", "relative_intensity": 100, "raman_active": false, "kinetic_energy": "O 89%", "motion": "stretches Cd–O"}, {"frequency_cm-1": 334, "symmetry": "Eg", "relative_intensity": null, "raman_active": true, "kinetic_energy": "O 92%", "motion": "stretches Cd–O"}, {"frequency_cm-1": 356, "symmetry": "Eg", "relative_intensity": null, "raman_active": true, "kinetic_energy": "O 93%", "motion": "stretches Cd–O"}, {"frequency_cm-1": 358, "symmetry": "Eu (⊥ c)", "relative_intensity": 29, "raman_active": false, "kinetic_energy": "O 93%", "motion": "stretches Cd–O"}, {"frequency_cm-1": 383, "symmetry": "A1g", "relative_intensity": null, "raman_active": true, "kinetic_energy": "O 100%", "motion": "stretches Cd–O"}, {"frequency_cm-1": 417, "symmetry": "A2u (∥ c)", "relative_intensity": 0, "raman_active": false, "kinetic_energy": "O 84%", "motion": "stretches Cd–O and Mg–O"}, {"frequency_cm-1": 425, "symmetry": "A1g", "relative_intensity": null, "raman_active": true, "kinetic_energy": "O 92%", "motion": "stretches Cd–O"}, {"frequency_cm-1": 573, "symmetry": "A2u (∥ c)", "relative_intensity": 14, "raman_active": false, "kinetic_energy": "O 88%", "motion": "stretches Cd–O"}]}, "ground_state": {"method": "r²SCAN", "program": "dft", "energy_above_hull_meV_per_atom": 60, "magnetic_order": "none"}, "notes_on_the_results": {"notes": ["The Born charges, as means over directions and each element's atoms, are 2.23 for Mg, 2.39 for Cd and −2.36 for O.", "The lowest vibration at Γ, at 12i cm⁻¹, is too near zero to tell whether the crystal would distort."]}, "run_times": {"this_property": ["r²SCAN DFPT Γ-point phonons, permittivity and Born charges with their ground state (10 atoms, 200 k-points, further k-points of its own for the field's response): 60 s on 16 vCPUs (AMD EPYC)."]}}